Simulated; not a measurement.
{"formula": "Ce2Pb3Bi3", "space_group": "Pmmm", "property": "orbital make-up of the electronic states", "method": {"name": "r²SCAN+rVV10, with Löwdin's projections of the states", "program": "our DFT code", "known_error": "In our tests on 61 crystals, our DFT code and VASP agreed within 0.05 eV on a centre and 1 point on a share nine times in ten, but another choice of orbitals often changes a share by 10 to 60% of itself, and typically moves a centre by 0.1 eV, or by 0.3 for an early metal's d and 0.7 for a metal's p."}, "notes": ["Our DFT code projects the states on free atoms' orbitals, made orthogonal by Löwdin's method, and our own script averages over energy, so counts and shares are approximate.", "A shell's centre is the mean energy of the middle 80% of its filled states, over all its element's atoms, and its marks are the means around their 10% and 90% points. Its count includes its share of the bonds, so a formally empty shell has one too.", "Energies are from the Fermi level, and states are counted down to −12 eV, or −17 for Ce 5d, Pb 6s, Pb 6p, Bi 6s and Bi 6p. A shell may have gaps between its marks, so its centre is a mean and needn't be a level. Weight in a distant band can pull a mark far out, and the centre too.", "Densities of states are of both spins, and are converged to about 5%, except beside narrow peaks and in dips. Those at the Fermi level are averaged over about 0.1 eV, so beside a steep edge they take in its tail.", "The rest of the states lies in shells that aren't named, such as most elements' outer s, or in no orbital, as between the atoms. Most metals' empty p shells aren't projected on, so their neighbours' counts and shares take in part of that weight.", "The d shell of Ce is wide enough to take in part of the neighbours' states, so its weight in the filled states and at the Fermi level can be too high.", "These states are calculated without spin–orbit coupling, which would split Bi 6p, Ce 4f and Pb 6p.", "The remaining notes are on the crystal's structure and ground state.", "r²SCAN leaves the 4f electron of trivalent Ce at the Fermi level, which can make an insulator a metal. A partly filled 4f shell has several states in r²SCAN, and a calculation can end in one that is up to 0.1 eV per atom above the lowest.", "r²SCAN+rVV10 can give a metal moments that are too large, or that the real one lacks, and can choose the wrong order."], "values": {"filled_shells": {"Ce 5d": {"electrons_per_atom": 2.1, "centre_eV": null, "lower_mark_eV": null, "upper_mark_eV": -0.5}, "Ce 4f": {"electrons_per_atom": 1.3, "centre_eV": -0.49, "lower_mark_eV": -1.3, "upper_mark_eV": -0.2}, "Pb 6s": {"electrons_per_atom": 1.7, "centre_eV": -8.42, "lower_mark_eV": -10.2, "upper_mark_eV": -3.7}, "Pb 6p": {"electrons_per_atom": 2.3, "centre_eV": -2.6, "lower_mark_eV": null, "upper_mark_eV": -0.5}, "Bi 6s": {"electrons_per_atom": 1.7, "centre_eV": -10.93, "lower_mark_eV": -12.0, "upper_mark_eV": -6.5}, "Bi 6p": {"electrons_per_atom": 3.2, "centre_eV": -2.63, "lower_mark_eV": -5.5, "upper_mark_eV": -0.7}}, "states_at_the_fermi_level_per_eV_per_atom": 0.73, "mean_states_per_eV_per_atom_in_ranges_from_the_fermi_level": {"−1.5 to 0 eV": 0.68, "−0.3 to 0 eV": 0.75, "0 to 0.3 eV": 0.76, "0 to 1.5 eV": 1.84}, "shares_at_the_fermi_level_percent": {"Ce 4f": 31, "Pb 6p": 25, "Bi 6p": 21, "Ce 5d": 16, "Pb 6s": 3, "Bi 6s": 2, "the rest": 3}, "states_at_the_fermi_level_per_eV_per_atom_of_its_element": {"Ce 5d": 0.45, "Ce 4f": 0.89, "Pb 6s": 0.066, "Pb 6p": 0.48, "Bi 6s": 0.042, "Bi 6p": 0.4}}, "structure": {"cell": {"a": 4.673, "b": 4.976, "c": 10.24}, "sites": [["Ce", "2q", 0, 0, 0.2535], ["Pb", "1b", 0.5, 0, 0], ["Pb", "1e", 0, 0.5, 0], ["Pb", "1g", 0, 0.5, 0.5], ["Bi", "1d", 0.5, 0, 0.5], ["Bi", "2t", 0.5, 0.5, 0.2429]], "relaxed_in": "r²SCAN+rVV10", "starting_structure": "a calculated one, made by putting other elements into a structure from the Materials Project or the Crystallography Open Database and relaxing it with the learned potential PET-OMat"}, "ground_state": {"method": "r²SCAN+rVV10", "program": "our DFT code", "energy_above_hull_meV_per_atom": 36, "magnetic_order": "antiferromagnetic"}, "notes_on_the_results": {"notes": ["Part of Ce 5d lies far down, among the s bands, which pull its lower mark down to −9.2 eV, and can pull its centre too, which comes out at −2.76 eV, so neither is given as a value.", "Part of Pb 6p lies far down, among the s bands, which pull its lower mark down to −7.5 eV, so that isn't given as a value.", "Within 1.5 eV of the Fermi level the density of states, per eV and atom and averaged over about 0.1 eV, is highest (4.81) at the upper end of that range. Within 1.5 eV of the Fermi level it is lowest (0.41) at −1.15 eV."]}, "run_times": {"this_property": ["Our DFT code, r²SCAN+rVV10 single point with density of states (16 atoms, 100 k-points, 700-point k-mesh for the density of states, spin-polarised): 2.0 min on 16 vCPUs (Intel Xeon)."]}}